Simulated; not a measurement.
{"formula": "Fe2Se", "space_group": "Cmcm", "property": "relaxed structure and formation energy", "method": {"name": "r²SCAN+rVV10", "program": "dft", "known_error": "On layered crystals in our tests, it missed measured formation enthalpies by 0.08 eV per atom and volumes by 1.9% on average. Its competing phases and elements may have used any of our builds. Put on one zero, their energies agreed within 0.13 meV per atom in nine of ten, but about one magnetic run in fifty ended in another state."}, "notes": ["A learned potential took the relaxation's first steps, and DFT finished it. No distortion of lower symmetry was looked for, except any that an order of spins or orbitals brings, so the crystal may be unstable against one.", "The hull is built from a list of measured and predicted phases of these elements, in the same method. Most of those were relaxed by a learned potential and then loosely by DFT, which in a few left the potential's cell as it was.", "In our tests the cohesive energies of 22 transition metals missed by 0.4 eV per atom on average, and a compound carries its elements' errors in proportion.", "The states at the Fermi level are averaged over about 0.1 eV.", "A label such as Fe1 counts that element's sites, in the structure's order.", "The formation energy is relative to ferromagnetic bcc Fe and trigonal Se.", "Our list of phases has no other structure of this formula, so none was compared.", "r²SCAN+rVV10 can give a metal moments that are too large, or that the real one lacks, and can choose the wrong order.", "r²SCAN puts the magnetic metals Cr, Fe and Co too low in energy beside many of their compounds, so this crystal's energy above the hull may be too high."], "caution": "Some of these results are doubtful; see the notes after them.", "structure": {"cell": {"a": 3.867, "b": 16.202, "c": 3.213}, "sites": [["Fe", "4c", 0, 0.0654, 0.25], ["Fe", "4c", 0, 0.4427, 0.25], ["Se", "4c", 0, 0.6666, 0.25]], "relaxed_in": "r²SCAN+rVV10", "before_relaxation": {"source": "a calculated one from the Alexandria database", "space_group": "Cmcm", "cell": {"a": 3.512, "b": 15.781, "c": 3.556}, "sites": [["Fe", "4c", 0, 0.0476, 0.25], ["Fe", "4c", 0, 0.4487, 0.25], ["Se", "4c", 0, 0.6517, 0.25]]}}, "values": {"formation_energy_eV_per_atom": -0.132, "energy_above_hull_meV_per_atom": 123, "cohesive_energy_eV_per_atom": 4.32, "band_gap_eV": 0.0, "states_at_fermi_level_per_eV_per_atom": 0.47, "unenhanced_sommerfeld_coefficient_mJ_per_K2_per_mol_of_atoms": 1.11, "density_g_per_cm3": 6.29, "volume_Å3_per_atom": 16.78, "magnetic_order": "antiferromagnetic", "kind_of_order_is_decided_in_this_method": false, "net_moment_μB_per_formula_unit": 0.0, "dimensions_of_bonding": 2, "is_polar": false, "nearest_neighbours_Å": {"Fe–Se": 2.39, "Fe–Fe": 2.46}, "neighbours": {"Fe1": "8 Fe (4 at 2.52, 2 at 2.66 and 2 at 2.77 Å) and 2 Se at 2.54 Å", "Fe2": "2 Se at 2.39 Å and 8 Fe (2 at 2.46, 4 at 2.52 and 2 at 2.77 Å)", "Se": "4 Fe (2 at 2.39 and 2 at 2.54 Å)"}, "lowest_mixture_of_other_formulas": [{"formula": "FeSe", "space_group": "P4/nmm", "share_of_atoms": 0.667, "formation_energy_eV_per_atom": -0.382, "structure_is_from": "the Materials Project"}, {"formula": "Fe", "share_of_atoms": 0.333}], "energy_above_that_mixture_meV_per_atom": 123}, "notes_on_the_results": {"notes": ["The strongest bonds, judged by their lengths, form layers, and the shortest contact between those is Se–Se at 3.69 Å.", "The magnetic order is undecided, since the lowest states are too close to rank with confidence."]}, "run_times": {"relaxation_and_ground_state": ["The learned potential PET-OMat, first guess at the structure, which DFT may not use (6 atoms): 9 s on 4 vCPUs (AMD EPYC).", "r²SCAN+rVV10 single point, 13 runs (6 atoms): from 12 s (100 k-points, spin-polarised) to 46 s (480 k-points, spin-polarised, light settings) on 4 vCPUs (AMD EPYC), summing to 4.5 min.", "r²SCAN+rVV10 single point, 17 runs (spin-polarised, light settings): from 6 s (12 atoms, 240 k-points) to 22 s (24 atoms, 112 k-points) on 16 vCPUs, summing to 3.3 min.", "r²SCAN+rVV10 relaxation, 14 runs: from 8 s (6 atoms, 432 k-points, 5 steps) to 81 s (24 atoms, 220 k-points, spin-polarised, 7 steps) on 16 vCPUs (AMD EPYC), summing to 7.3 min.", "r²SCAN+rVV10 single point with band energies (12 atoms, 440 k-points, bands at 222 k-points, spin-polarised): 34 s on 16 vCPUs (AMD EPYC).", "Together these used 3.3 vCPU-hours."]}}